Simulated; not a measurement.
{"formula": "SrMg10Ag2", "space_group": "Fmmm", "property": "Bader charges", "method": {"name": "r²SCAN, with Bader's analysis of the density", "program": "our DFT code", "known_error": "In our tests on over 100 crystals, our DFT code's and VASP's mean charges of an element differed by 0.01 e in the median, and by about 0.3 e at most, in perchlorates, where our DFT code's match a calculation with all the electrons."}, "notes": ["A Bader charge is not an oxidation state: in a salt it's usually smaller, and in an alloy it also counts how the atoms share the space.", "Our own script averages the atoms' charges, and gives any maximum of the density on a bond between two like atoms of a non-metal or metalloid to those atoms.", "Electrons between the atoms, as in an electride, count as an atom's unless the density has a maximum there."], "caution": "Some of these results are doubtful; see the notes after them.", "values": {"mean_charges_e": {"Sr": 1.26, "Mg": null, "Ag": -2.62}, "mean_basin_volumes_Å3": {"Sr": 22.3, "Mg": 16.0, "Ag": 43.6}, "electrons_outside_the_atoms_per_formula_unit": null}, "structure": {"cell": {"a": 5.764, "b": 14.523, "c": 14.405}, "sites": [["Sr", "4a", 0, 0, 0], ["Mg", "8d", 0.25, 0, 0.25], ["Mg", "16m", 0, 0.1144, 0.3947], ["Mg", "16m", 0, 0.181, 0.1697], ["Ag", "8e", 0.25, 0.25, 0]], "relaxed_in": "r²SCAN", "starting_structure": "a calculated one from the Alexandria database"}, "ground_state": {"method": "r²SCAN", "program": "our DFT code", "energy_above_hull_meV_per_atom": 23, "magnetic_order": "none"}, "notes_on_the_results": {"notes": ["The density has maxima away from the nuclei, whose 3.19 electrons per formula unit belong to no atom.", "Some are so faint that a small change of the density could remove them. Mg has +0.72 e with them and about +0.40 without, so its charge is not settled.", "The basins leave out 11% of the cell, where the density is under 0.001 electrons per bohr³ or belongs to no atom."]}, "run_times": {"this_property": ["Our DFT code, r²SCAN single point with Bader charges (13 atoms, 320 k-points): 25 s on 16 vCPUs (AMD EPYC)."]}}